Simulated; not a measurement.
{"formula": "SrPdPt", "space_group": "Imma", "property": "surface energy and work function", "of": {"face": "(1 0 1)", "termination": "half a plane of Pt, with Sr at 0.56 Å beneath it as cut"}, "method": {"name": "r²SCAN on a slab", "program": "dft", "known_error": "In our r²SCAN tests, work functions were 0.2 eV too low on average and up to 0.7 (37 faces of 16 crystals), and five elements' mean surface energies within 21% of measurement; compounds' are untested."}, "notes": ["The surface stress is rough: in our test on one face of a metal, it went from 0.8 to 1.9 N/m with the mesh and the thickness.", "The cut leaves half of one plane on each side, and a face that ends in a whole plane can have very different values.", "The cut breaks 18.7 Sr–Pt (3.24 to 3.26 Å), 15.0 Sr–Pd (3.23 Å), 11.2 Sr–Sr (3.39 to 3.40 Å), 7.5 Pd–Pt (2.77 Å) and 3.7 Pt–Pt (2.75 Å) bonds per nm², for the two new faces together.", "The slab is bare and stoichiometric. A learned potential (PET-OMat) chose its cut and starting positions, from which r²SCAN relaxed it. A reconstruction may have been missed, and no other thickness was tried.", "The values leave out spin–orbit coupling."], "values": {"surface_energy_J_per_m2": 1.14, "work_function_eV": 2.62, "tensile_surface_stress_averaged_over_directions_N_per_m": 2.3, "outer_atoms_move_out_from_slab_middle_A": {"Pt": -0.14}}, "structure": {"cell": {"a": 5.504, "b": 5.566, "c": 7.85}, "sites": [["Sr", "4e", 0, 0.25, 0.6232], ["Pd", "4a", 0, 0, 0], ["Pt", "4c", 0.25, 0.25, 0.25]], "relaxed_in": "r²SCAN", "starting_structure": "a calculated one from the Open Quantum Materials Database", "slab": {"atoms": 36, "thickness_A": 13.5, "surface_cell": {"a": 5.54, "b": 9.63, "gamma": 90.3}}}, "ground_state": {"method": "r²SCAN", "program": "dft", "energy_above_hull_meV_per_atom": 0, "magnetic_order": "none"}, "notes_on_the_results": {"notes": ["Another cut of this face gives 1.2 J/m², as the mean of its two sides."]}, "run_times": {"this_property": ["The learned potential PET-OMat, first guess at the structure, which DFT may not use (6 atoms): 8 s on 4 vCPUs (AMD EPYC).", "The learned potential PET-OMat, screening and relaxations of candidate slabs, 3 runs (at most 112 atoms): from 43 s (1 face) to 2.2 min (12 faces) on 16 vCPUs, summing to 3.7 min.", "r²SCAN relaxation in a fixed cell, 7 runs (cell with vacuum): from 21 s (18 atoms, 49 k-points, 5 steps) to 1.9 min (36 atoms, 28 k-points, 5 steps) on 16 vCPUs, summing to 7.1 min.", "r²SCAN single point, 12 runs: from 23 s (18 atoms, 100 k-points, cell with vacuum) to 2.7 min (36 atoms, 60 k-points, cell with vacuum) on 16 vCPUs, summing to 14 min.", "r²SCAN single point, 2 runs (6 atoms, 1,500 k-points): 23 s to 2.0 min each on 4 vCPUs.", "Together these used 6.7 vCPU-hours.", "These runs were for 7 cuts of its faces together."]}}